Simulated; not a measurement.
{"formula": "V8Ru", "space_group": "I4/mmm", "property": "plasma frequency and Fermi velocity", "method": {"name": "r²SCAN", "program": "The DFT code and BoltzTraP2 26.3.1", "known_error": "In our tests on 28 metals, its plasma frequencies missed the measured ones by 13% in the median and were mostly too high, most of all in the magnets Fe and FeSn, at 1.7 and 2.6 times the measured."}, "notes": ["BoltzTraP2 interpolated the bands from 3100 irreducible k-points. The sums over the Fermi surface are at 300 K, without spin–orbit coupling. The plasma frequency is Drude's, unscreened. All electrons are taken to have one mean free path λ, which isn't calculated. Correlations that make electrons heavier are left out."], "values": {"plasma_frequency_eV": 5.77, "rms_fermi_velocity_1e5_m_per_s": 3.6, "resistivity_times_mean_free_path_1e-16_ohm_m2": 5.98, "lowest_plasma_frequency_eV": 5.06, "highest_plasma_frequency_eV": 6.97, "resistivity_times_mean_free_path_along_best_axis_1e-16_ohm_m2": 3.89, "resistivity_times_mean_free_path_along_worst_axis_1e-16_ohm_m2": 8.17}, "structure": {"cell": {"a": 8.951, "c": 2.962}, "sites": [["V", "8h", 0.3329, 0.3329, 0], ["V", "8i", 0.3349, 0, 0], ["Ru", "2a", 0, 0, 0]], "relaxed_in": "r²SCAN", "starting_structure": "a calculated one from the Open Quantum Materials Database"}, "ground_state": {"method": "r²SCAN", "program": "dft", "energy_above_hull_meV_per_atom": 3, "magnetic_order": "none"}, "notes_on_the_results": {"notes": ["The plasma frequency is 5.06 eV in the ab plane and 6.97 along c, with a root mean square of 5.77.", "The resistivity times λ is 8.17 × 10⁻¹⁶ Ω m² in the ab plane and 3.89 along c, with a harmonic mean of 5.98."]}, "run_times": {"this_property": ["r²SCAN single point with band energies (9 atoms, 375 k-points, bands at 78 k-points): 12 s on 4 vCPUs (AMD EPYC).", "r²SCAN single point with band energies, 13 runs (9 atoms, 375 k-points): from 8 s (bands at 210 k-points) to 13 s (bands at 585 k-points) on 16 vCPUs (AMD EPYC), summing to 2.3 min.", "BoltzTraP2, band interpolation and Boltzmann transport, 5 runs (9 atoms, 12 bands): from 9 s (78 irreducible k-points) to 1.8 min (3,100 irreducible k-points) on 4 vCPUs (AMD EPYC), summing to 2.6 min.", "Together these used 48 vCPU-minutes."]}}